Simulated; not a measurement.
{"formula": "YCrW2O8", "space_group": "P2/c", "property": "magnetocrystalline anisotropy and orbital moments", "method": {"name": "r²SCAN with spin–orbit coupling, by second variation with a local stand-in for r²SCAN's exchange–correlation kernel in the spins' response", "program": "dft", "known_error": "On insulators with first-row d³ or high-spin d⁵ ions in our tests, it missed the measured anisotropy by up to 0.35 meV per magnetic atom."}, "notes": ["The finest k-mesh has 1,344 points, with 157 empty bands and a smearing of 0.1 eV.", "An element's sites are numbered as they come in the structure.", "The remaining notes are on the crystal's structure and ground state.", "The gap in r²SCAN+U may be too narrow, but a U on Mo or W can also open a gap in a crystal that is really a metal.", "The magnetic orders were compared without spin–orbit coupling, which is strong on W, and can change which is lowest.", "r²SCAN+U can choose the wrong magnetic order, or give one to a crystal that really has none."], "caution": "Some of these results are doubtful; see the notes after them.", "structure": {"cell": {"a": 5.201, "b": 5.598, "c": 10.793, "beta": 116.23}, "sites": [["Y", "2e", 0, 0.1704, 0.25], ["Cr", "2f", 0.5, 0.8261, 0.25], ["W", "4g", 0.2441, 0.3333, 0.9965], ["O", "4g", 0.1765, 0.3992, 0.616], ["O", "4g", 0.2555, 0.1082, 0.1252], ["O", "4g", 0.2773, 0.1474, 0.8565], ["O", "4g", 0.3288, 0.3802, 0.4083]], "relaxed_in": "r²SCAN+U (U = 1 eV on Cr and 3 eV on W)", "starting_structure": "a calculated one from the Materials Project"}, "values": {"anisotropy_constant_MJ_per_m3": null}, "ground_state": {"method": "r²SCAN+U", "program": "dft", "energy_above_hull_meV_per_atom": 82, "magnetic_order": "ferromagnetic"}, "notes_on_the_results": {"notes": ["None of the figures below is given as a value, since r²SCAN loses the gap that the crystal has in its ground state.", "Spin–orbit coupling is added to the collinear state by second variation. In r²SCAN the spin moments within atomic spheres are Cr 2.66, W 0.37 μB. This calculation leaves out the U, so its moments and gap differ from the ground state's. The net spin moment gives μ₀M = 0.41 T. The magnetic atoms are taken to be those of Cr and W.", "The easiest direction comes out as [1 0 0.42]. Spins along b cost 1.27 meV per magnetic atom more, and along [3 0 −2], the hardest, 1.27. The barrier between the first two is K = 4.32 MJ/m³, to within about 0.12 from the k-points and their smearing.", "Orbital moments within atomic spheres, in second variation, with the spins along [1 0 0.42] and then along b, and positive where parallel to the atom's spin: Cr −0.038 and −0.027; W −0.158 and −0.081; O2 0.003 and 0.001; O3 −0.001 and 0.003 μB.", "The remaining notes are on the crystal's structure and ground state.", "A U works against bonds between atoms of Mo or W, and favours moments in their place. In this crystal, atoms of Mo or W have moments, and their polyhedra share edges or faces. Not all such neighbours really bond. But if these do, their moments, their couplings and the gap may be false, and a form with shorter bonds may be more stable. An oxide may also seem much more stable than it is: of 36 with such moments, the U lowered the energy above the hull in 28, and by over 100 meV per atom in 11."]}, "run_times": {"this_property": ["r²SCAN single point with force-theorem magnetic anisotropy, 3 runs (24 atoms, spin-polarised): from 58 s (60 k-points) to 6.3 min (168 k-points, 1,344-point k-mesh for the non-self-consistent bands) on 16 vCPUs (AMD EPYC), summing to 9.1 min.", "pymatgen, Ewald sums of magnetic dipoles: 3 s on 4 vCPUs (AMD EPYC).", "Together these used 2.4 vCPU-hours."]}}